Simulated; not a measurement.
{"formula": "HgCrF5", "space_group": "C2/c", "property": "refractive index and optical absorption", "method": {"name": "r²SCAN+U by independent particles, moved to HSE06's gap, without excitons, local fields, phonons or spin–orbit coupling", "program": "dft", "known_error": "We have no test on magnets, and in our tests on 54 other crystals with direct gaps over 1.2 eV, it missed the refractive index measured below the gap by 3% on average."}, "notes": ["In a magnet one shift for all transitions is crude, and those within an ion's own shell, which colour many such crystals, are missing. If p, d or f levels of Hg form a band edge, spin–orbit coupling mixes them, which can brighten a weak or forbidden transition, though not one that parity forbids, and can shrink the spread between polarisations.", "The onsets share the error of HSE06's gap. In our tests on 44 magnetic insulators of 3d metals, HSE06 missed the measured gap, mostly an edge of absorption, by 0.7 eV on average, and was usually too wide.", "The remaining notes are on the crystal's structure and ground state.", "In our tests on five chlorides and bromides, the gap in r²SCAN with a U was up to 1.5 eV too narrow. We have tested no fluoride, whose gap may be several eV too narrow.", "r²SCAN+U can choose the wrong magnetic order, or give one to a crystal that really has none."], "structure": {"cell": {"a": 8.637, "b": 6.503, "c": 7.605, "beta": 113}, "sites": [["Hg", "4e", 0, 0.468, 0.25], ["Cr", "4a", 0, 0, 0], ["F", "4e", 0, 0.0547, 0.25], ["F", "8f", 0.0517, 0.2847, 0.9939], ["F", "8f", 0.2297, 0.0743, 0.6153]], "relaxed_in": "r²SCAN+U (U = 1 eV on Cr)", "starting_structure": "a calculated one, made by putting other elements into a structure from the Materials Project or the Crystallography Open Database and relaxing it with the learned potential PET-OMat"}, "values": {"refractive_index_at_long_wavelengths": 1.62, "electronic_permittivity": 2.62, "refractive_index_at_589_nm": 1.64, "refractive_index_at_589_nm_by_polarisation": {"at 7° from c": 1.61, "along b": 1.63, "nearly perpendicular to the bc plane": 1.68}, "birefringence_at_long_wavelengths": 0.068, "birefringence_at_589_nm": 0.075, "abbe_number": 42, "onset_of_direct_absorption_at_1_per_μm_eV": 4.42, "onset_above_band_gap_eV": 0.51, "onset_of_direct_absorption_at_10_per_μm_eV": 6.07, "direct_absorption_at_589_nm_per_μm": 0, "efficiency_of_an_ideal_solar_cell_0.5_μm_thick_by_direct_absorption_percent": 0.0}, "ground_state": {"method": "r²SCAN+U", "program": "dft", "energy_above_hull_meV_per_atom": 32, "magnetic_order": "antiferromagnetic"}, "notes_on_the_results": {"notes": ["Every transition is moved up by 1.62 eV, which makes the least direct gap 3.95 eV, as in HSE06. The band gap in HSE06 is 3.91 eV, and without phonons nothing is absorbed between the two.", "The transition across r²SCAN+U's least direct gap, at Γ, is forbidden or nearly so: its Kane energy 2|p|²/m is under 0.01 eV. The first transition at that point whose mean Kane energy is 1 eV or more lies 2.75 eV higher.", "Direct absorption that is under 1 per μm, but can still matter in a thick piece, begins at the least direct gap of 3.95 eV.", "Some polarisation reaches 1 per μm at 4.39 eV, and at 4.50 eV all of them do, a spread of 0.10 eV. The first polarisation lies nearly perpendicular to the bc plane and the last at 11° from c, 85° apart.", "Up to 11 eV, the mean ε₂, smoothed by 0.1 eV, has peaks of 2.4 at 7.8 eV and 2.9 at 9.0 eV."]}, "run_times": {"this_property": ["HSE06 single point with band energies (14 atoms, 45 k-points, bands at 6 k-points, spin-polarised): 45 s on 16 vCPUs (Intel Xeon).", "r²SCAN+U single point with independent-particle optics (14 atoms, 196 k-points, 122 bands, k·p interpolation between the k-points, spin-polarised): 82 s on 16 vCPUs (Intel Xeon).", "r²SCAN+U single point with independent-particle optics (14 atoms, 196 k-points, 1 k-point for the optics, 31 empty bands, spin-polarised): 40 s on 16 vCPUs (AMD EPYC).", "Together these used 45 vCPU-minutes."]}}